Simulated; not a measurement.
{"formula": "CsHg5Cl11", "space_group": "C2/m", "property": "electric field gradients and quadrupole couplings", "method": {"name": "r²SCAN+rVV10", "program": "dft", "known_error": "These runs use's own PAW data, which differ from the ground state's."}, "notes": ["The gradients are for atoms at rest. Vzz is the tensor's principal value of largest size. A coupling is the size of eQVzz/h, for the isotope's tabulated quadrupole moment Q (Stone, IAEA, INDC(NDS)-0833, 2021). A site's number counts its element's sites in the structure's order.", "Spin–orbit coupling is left out, which can move the gradients at and beside Hg. In our tests it moved some heavy elements' by next to nothing, and Bi's in Bi₂Se₃ by over half.", "The remaining notes are on the crystal's structure and ground state.", "The gap of a halide in r²SCAN+rVV10 is typically 25 to 35% too narrow, by our tests."], "structure": {"cell": {"a": 11.666, "b": 13.979, "c": 6.624, "beta": 119.34}, "sites": [["Cs", "2a", 0, 0, 0], ["Hg", "2b", 0, 0.5, 0], ["Hg", "8j", 0.186, 0.1706, 0.6863], ["Cl", "2c", 0, 0, 0.5], ["Cl", "4i", 0.3476, 0, 0.6072], ["Cl", "8j", 0.0768, 0.2247, 0.3022], ["Cl", "8j", 0.204, 0.3757, 0.9256]], "relaxed_in": "r²SCAN+rVV10", "starting_structure": "a measured one from the Crystallography Open Database"}, "values": {"sites": {"Cs": {"Vzz_1e21_V_per_m2": -7.07, "asymmetry": 0.65, "isotope": "133Cs", "quadrupole_coupling_size_MHz": 0.587, "highest_NQR_line_MHz": 0.12}, "Hg1": {"Vzz_1e21_V_per_m2": -55.0, "asymmetry": 0.25, "Vzz_axis": "towards a neighbouring Cl", "isotope": "201Hg", "quadrupole_coupling_size_MHz": 514, "highest_NQR_line_MHz": 260}, "Hg2": {"Vzz_1e21_V_per_m2": -51.2, "asymmetry": 0.14, "Vzz_axis": "towards a neighbouring Cl", "isotope": "201Hg", "quadrupole_coupling_size_MHz": 479, "highest_NQR_line_MHz": 241}, "Cl1": {"Vzz_1e21_V_per_m2": -6.32, "asymmetry": 0.31, "isotope": "35Cl", "quadrupole_coupling_size_MHz": 12.5, "highest_NQR_line_MHz": 6.34}, "Cl2": {"Vzz_1e21_V_per_m2": 22.6, "asymmetry": 0.08, "isotope": "35Cl", "quadrupole_coupling_size_MHz": 44.7, "highest_NQR_line_MHz": 22.4}, "Cl3": {"Vzz_1e21_V_per_m2": 20.5, "asymmetry": 0.28, "isotope": "35Cl", "quadrupole_coupling_size_MHz": 40.6, "highest_NQR_line_MHz": 20.5}, "Cl4": {"Vzz_1e21_V_per_m2": 21.7, "asymmetry": 0.17, "isotope": "35Cl", "quadrupole_coupling_size_MHz": 42.9, "highest_NQR_line_MHz": 21.6}}}, "ground_state": {"method": "r²SCAN+rVV10", "program": "dft", "energy_above_hull_meV_per_atom": 0, "magnetic_order": "none"}, "notes_on_the_results": {"notes": ["We haven't compared a gradient at Hg1 and Hg2 with measurement, so the known error doesn't cover it."]}, "run_times": {"this_property": ["r²SCAN+rVV10 single point with electric field gradients (17 atoms, 90 k-points): 42 s on 4 vCPUs (Intel Xeon)."]}}